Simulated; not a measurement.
{"formula": "AgGaS2", "space_group": "Pna2_1", "property": "lattice thermal conductivity", "of": {"temperature_K": 600}, "method": {"name": "the phonons' Boltzmann equation with three-phonon, four-phonon and isotope scattering, and wave-like tunnelling between branches, on forces from r²SCAN", "program": "The DFT code, phono3py 4.13 and FourPhonon 1.3, with our own scripts for the force constants", "known_error": "In our tests near 300 K, some in PBEsol, crystals that were too anharmonic for this method or had imaginary modes came out at 0.3 to 4 times the measured value."}, "notes": ["The crystal is taken as perfectly ordered, and any mixing of its elements on one kind of site, as in a solid solution, would usually lower the conductivity, and greatly if their masses differ widely.", "Wavevectors q are in the reciprocal axes of the conventional cell.", "The remaining notes are on the crystal's structure and ground state.", "r²SCAN puts Cu's and Ag's filled d levels too high, so such a compound's gap is typically 0.6 to 1.1 eV too narrow, and can close."], "caution": "Some of these results are doubtful; see the notes after them.", "values": {"conductivity_W_per_m_K": null}, "structure": {"cell": {"a": 6.631, "b": 8.043, "c": 6.478}, "sites": [["Ag", "4a", 0.0856, 0.1263, 0], ["Ga", "4a", 0.0689, 0.6261, 0.008], ["S", "4a", 0.0589, 0.6083, 0.6545], ["S", "4a", 0.1001, 0.1404, 0.6097]], "relaxed_in": "r²SCAN", "starting_structure": "a guess, made by putting other elements into another crystal's structure, and relaxing or resizing it with learned potentials"}, "ground_state": {"method": "r²SCAN", "program": "dft", "energy_above_hull_meV_per_atom": 0, "magnetic_order": "none"}, "notes_on_the_results": {"notes": ["The conductivity isn't settled, since in displacements as large as thermal motion's at 600 K the cubic forces are 30.4% of the harmonic ones, and we trust force constants of the lattice at rest only up to 30%. The fitted force constants give no imaginary phonon.", "Its phonons' widths are on average 8.6% of their frequencies, where we trust this perturbation theory only up to 8%. Without four-phonon scattering, whose calculated rates are unsure once they are so high, the mean width would be 5.6%. The solution itself came to 0.52 W/(m K), as a mean over directions. That and the figures below may be far off, and count as no values. In our tests, crystals that were too anharmonic mostly came out at 0.4 to 0.9 times their measured conductivities, but CuI at 4 times. The force constants were fitted to the forces in 86 randomly displaced supercells, with Born charges found by perturbation theory with r²SCAN.", "By direction, the solution came to 0.52 W/(m K) along a, 0.51 along b and 0.53 along c.", "The heat capacity is 1.87 MJ/(m³ K). In displacements as large as classical thermal motion's, the cubic forces are 30% of the harmonic ones. The strongest bonds set that figure, which says little of a loosely held atom. Over all the modes, most of which carry little heat, the phonons' widths are on average 8.6% of their frequencies, and would be 5.6% without four-phonon scattering. Four-phonon collisions make 33% of the scattering of those that carry the heat.", "Half of the heat is carried by phonons below 26 cm⁻¹, and nine tenths below 129, in a spectrum that reaches 391 and whose widest gap runs from 238 to 280. Half is carried by free paths of over 9.9 nm, in modes that hold 0.35% of the heat capacity. Half is carried by phonons that are faster than 1.8 km/s, and half by those that live longer than 4.8 ps. These medians follow whichever modes still carry the heat, so more scattering can raise them.", "By frequency, in steps of 50 cm⁻¹ from zero, the shares of the heat are 71, 9, 13, 1, 1, 1 and 3%, with 2% above 350. By branch, counted from the lowest at each wavevector, the first 6 carry 28, 32, 6, 2, 1 and 1%, and the other 42 together 30%.", "These are the 8 modes with the largest shares of the heat on this mesh of 441 wavevectors, each with its number of equivalent wavevectors, its frequency, speed and lifetime, and their joint share: branch 2 at q = (0, 1/7, 0), ×2, 13 cm⁻¹, 2.1 km/s, 57 ps, 6.7%; branch 1 at q = (1/7, 0, 0), ×2, 14 cm⁻¹, 1.9 km/s, 52 ps, 6.6%; branch 2 at q = (1/7, 1/7, 0), ×4, 19 cm⁻¹, 1.8 km/s, 29 ps, 5.3%; branch 1 at q = (0, 0, 1/9), ×2, 10 cm⁻¹, 1.7 km/s, 46 ps, 3.5%; branch 2 at q = (0, 1/7, 1/9), ×4, 20 cm⁻¹, 2.2 km/s, 14 ps, 3.4%; branch 2 at q = (0, 0, 1/9), ×2, 11 cm⁻¹, 1.9 km/s, 37 ps, 3.4%; branch 1 at q = (1/7, 1/7, 1/9), ×8, 21 cm⁻¹, 1.7 km/s, 9.8 ps, 2.6%; branch 1 at q = (1/7, 1/7, 0), ×4, 18 cm⁻¹, 1.8 km/s, 15 ps, 2.6%. The modes nearest Γ also stand for the longer waves that the mesh misses, so their shares, and those of the lowest frequencies, depend on the mesh. The four-phonon rates are sampled at random, so the lifetime and share of a mode that is scattered mostly that way can be far off.", "It would be 46% higher without four-phonon scattering, the same with one isotope of each element, and the same by relaxation times, which treat every collision as resisting the flow. Tunnelling between modes gives 35% of it, or 0.18 W/(m K), which is left out of the shares of the heat above. Our own correction for the longest sound waves, which phono3py's mesh samples poorly, gives 12% of the conductivity. In grains of 100 nm, whose walls scatter every phonon, it is 0.45 W/(m K), or 87% as much. That includes 0.18 W/(m K) of tunnelling, which was calculated again with the walls' scattering added to the modes' widths. Of the heat in those grains, tunnelling aside, half is carried below 30 cm⁻¹ and nine tenths below 150, and the lowest three branches carry 58%. With tunnelling, the conductivity within such a grain is 0.44 W/(m K) along a, 0.43 along b and 0.47 along c. Tunnelling isn't calculated again for the mean values without four-phonon scattering and with one isotope of each element, but is held at 0.18 W/(m K).", "By the fitted force constants, the lowest optical mode at Γ is 36 cm⁻¹, with 84% of its kinetic energy on Ag and 12% on S; and the lowest mode of the waves that double the cell, at q = (0, 1/2, 0), is 32 cm⁻¹, with 71% of its kinetic energy on Ag, 16% on S and 13% on Ga. Under 40 cm⁻¹ the fit can be off by tens of cm⁻¹, and can hide a weak instability. A mode can be low because its atoms are heavy, so these shares needn't show which atom is held most loosely.", "At 600 K its phonons are strongly damped. Heat then also shifts their frequencies, which is left out, and can change the value by a third or more.", "A separate calculation of its harmonic spectrum, by frozen waves, found no imaginary mode at its own wavevectors."]}, "run_times": {"this_property": ["Drawing of randomly displaced supercells: 3 s on 4 vCPUs (Intel Xeon).", "r²SCAN single point, 90 runs: from 8 s (48 atoms, 6 k-points) to 37 s (80 atoms, 12 k-points) on 16 vCPUs (AMD EPYC), summing to 24 min.", "r²SCAN DFPT permittivity and Born charges with their ground state (16 atoms, 48 k-points, further k-points of its own for the field's response): 54 s on 16 vCPUs (AMD EPYC).", "phono3py and FourPhonon, phonon Boltzmann transport with three-phonon scattering and randomly sampled four-phonon processes, after a fit of force constants to given forces (16 atoms, 441 three-phonon q-points): 3.5 min on 16 vCPUs (AMD EPYC).", "Together these used 7.5 vCPU-hours."]}}